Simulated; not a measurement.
{"formula": "DyFe4Al8", "space_group": "I4/mmm", "property": "orbital make-up of the electronic states", "method": {"name": "r²SCAN, with Löwdin's projections of the states", "program": "our DFT code", "known_error": "In our tests on 61 crystals, our DFT code and VASP agreed within 0.05 eV on a centre and 1 point on a share nine times in ten, but another choice of orbitals often changes a share by 10 to 60% of itself, and typically moves a centre by 0.1 eV, or by 0.3 for an early metal's d and 0.7 for a metal's p."}, "notes": ["Our DFT code projects the states on free atoms' orbitals, made orthogonal by Löwdin's method, and our own script averages over energy, so counts and shares are approximate.", "A shell's centre is the mean energy of the middle 80% of its filled states, over all its element's atoms, and its marks are the means around their 10% and 90% points. Its count includes its share of the bonds, so a formally empty shell has one too.", "Energies are from the Fermi level, and states are counted down to −12 eV, or −17 for Dy 5d and Al 3p. A shell may have gaps between its marks, so its centre is a mean and needn't be a level. Weight in a distant band can pull a mark far out, and the centre too.", "Densities of states are of both spins, and are converged to about 5%, except beside narrow peaks and in dips. Those at the Fermi level are averaged over about 0.1 eV, so beside a steep edge they take in its tail.", "The rest of the states lies in shells that aren't named, such as most elements' outer s, or in no orbital, as between the atoms. Most metals' empty p shells aren't projected on, so their neighbours' counts and shares take in part of that weight.", "The d shell of Dy is wide enough to take in part of the neighbours' states, so its weight in the filled states and at the Fermi level can be too high.", "The remaining notes are on the crystal's structure and ground state.", "Dy is calculated as trivalent, with its 4f electrons held in the core, so their moment and levels are left out. Its PAW file is pslibrary's, regenerated with an added f projector that was set by agreement with VASP.", "r²SCAN can give a metal moments that are too large, or that the real one lacks, and can choose the wrong order."], "structure": {"cell": {"a": 8.713, "c": 4.992}, "sites": [["Dy", "2a", 0, 0, 0], ["Fe", "8f", 0.25, 0.25, 0.25], ["Al", "8i", 0.3415, 0, 0], ["Al", "8j", 0.278, 0.5, 0]], "relaxed_in": "r²SCAN", "starting_structure": "a calculated one from the Materials Project"}, "values": {"filled_shells": {"Dy 5d": {"electrons_per_atom": 2.5, "centre_eV": -2.6, "lower_mark_eV": -6.3, "upper_mark_eV": -0.5}, "Fe 3d": {"electrons_per_atom": 6.9, "centre_eV": -2.28, "lower_mark_eV": -4.2, "upper_mark_eV": -0.7}, "Al 3p": {"electrons_per_atom": 2.3, "centre_eV": -3.82, "lower_mark_eV": -7.9, "upper_mark_eV": -1.0}}, "states_at_the_fermi_level_per_eV_per_atom": 0.47, "mean_states_per_eV_per_atom_in_ranges_from_the_fermi_level": {"−1.5 to 0 eV": 0.61, "−0.3 to 0 eV": 0.49, "0 to 0.3 eV": 0.49, "0 to 1.5 eV": 0.45}, "shares_at_the_fermi_level_percent": {"Fe 3d": 58, "Al 3p": 24, "Dy 5d": 8, "the rest": 10}, "states_at_the_fermi_level_per_eV_per_atom_of_its_element": {"Dy 5d": 0.52, "Fe 3d": 0.89, "Al 3p": 0.19}}, "ground_state": {"method": "r²SCAN", "program": "our DFT code", "energy_above_hull_meV_per_atom": 0, "magnetic_order_without_4f_moments": "ferromagnetic"}, "notes_on_the_results": {"notes": ["Within 1.5 eV of the Fermi level the density of states, per eV and atom and averaged over about 0.1 eV, is highest (0.84) at −1.35 eV. Within 1.5 eV of the Fermi level it is lowest (0.37) at +0.50 eV."]}, "run_times": {"this_property": ["Our DFT code, r²SCAN single point with density of states (13 atoms, 8×8×8 k-mesh, 15×15×15 k-mesh for the density of states, spin-polarised): 49 s on 16 vCPUs (AMD EPYC)."]}}